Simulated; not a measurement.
{"formula": "CoNiZnSn", "space_group": "F-43m", "property": "relaxed structure and formation energy", "method": {"name": "r²SCAN", "program": "dft", "known_error": "On magnetic metals in our tests, it missed measured formation enthalpies by 0.08 eV per atom and volumes by 2% on average. Its competing phases and elements may have used any of our builds. Put on one zero, their energies agreed within 0.13 meV per atom in nine of ten, but about one magnetic run in fifty ended in another state."}, "notes": ["A learned potential took the relaxation's first steps, and DFT finished it. No distortion of lower symmetry was looked for, except any that an order of spins or orbitals brings, so the crystal may be unstable against one.", "The values with spin–orbit coupling rest on a further run, with no atom moved and the spins started along c. All the others leave it out.", "The hull is built from a list of measured and predicted phases of these elements, in the same method. Most of those were relaxed by a learned potential and then loosely by DFT, which in a few left the potential's cell as it was.", "In our tests the cohesive energies of 22 transition metals missed by 0.4 eV per atom on average, and a compound carries its elements' errors in proportion.", "The states at the Fermi level are averaged over about 0.1 eV.", "Our list of phases has no other structure of this formula, so none was compared.", "r²SCAN puts the magnetic metals Cr, Fe and Co too low in energy beside many of their compounds, so one that has been made can seem unstable, most of all where that element is among its competing phases. In our tests, the formation energies of CoSb, Co₂P, Zr₂Co, HfCo₂, FeGe, FeSi and Cr₃Si lay about 0.1 to 0.2 eV per atom above measured ones, but those of Pt's alloys with Cr or Fe (CrPt₃, FePt, FePt₃ and Fe₃Pt) lay about as far below. r²SCAN puts grey tin, the reference for Sn, about 0.1 eV per atom too far below white tin, the metal (against the real difference in Mehl et al., arXiv:2010.07168). So a metal's formation energy can be about 0.1 eV too high for each Sn atom, as our fit to measured intermetallics also finds, with a wide scatter. That changes its energy above the hull only where elemental Sn is a competing phase.", "r²SCAN can give a metal moments that are too large, or that the real one lacks, and can choose the wrong order."], "structure": {"cell": {"a": 6.006}, "sites": [["Co", "4a", 0, 0, 0], ["Ni", "4b", 0.5, 0.5, 0.5], ["Zn", "4c", 0.25, 0.25, 0.25], ["Sn", "4d", 0.75, 0.75, 0.75]], "relaxed_in": "r²SCAN", "before_relaxation": {"source": "a calculated one from the Alexandria database", "space_group": "F-43m", "cell": {"a": 6.04}, "sites": [["Co", "4a", 0, 0, 0], ["Ni", "4b", 0.5, 0.5, 0.5], ["Zn", "4c", 0.25, 0.25, 0.25], ["Sn", "4d", 0.75, 0.75, 0.75]]}}, "values": {"formation_energy_eV_per_atom": -0.049, "energy_above_hull_meV_per_atom": 98, "cohesive_energy_eV_per_atom": 3.58, "band_gap_eV": 0.0, "states_at_fermi_level_per_eV_per_atom": 0.26, "unenhanced_sommerfeld_coefficient_mJ_per_K2_per_mol_of_atoms": 0.61, "density_g_per_cm3": 9.25, "volume_Å3_per_atom": 13.54, "magnetic_order": "ferromagnetic", "kind_of_order_is_decided_in_this_method": true, "net_moment_μB_per_formula_unit": 1.46, "formation_energy_with_spin_orbit_eV_per_atom": -0.048, "band_gap_with_spin_orbit_eV": 0.0, "states_at_fermi_level_with_spin_orbit_per_eV_per_atom": 0.26, "dimensions_of_bonding": 3, "is_polar": false, "nearest_neighbours_Å": {"Co–Sn": 2.6, "Co–Zn": 2.6, "Ni–Zn": 2.6}, "neighbours": {"Co": "4 Zn at 2.60 Å, 4 Sn at 2.60 Å and 6 Ni at 3.00 Å", "Ni": "4 Zn at 2.60 Å, 4 Sn at 2.60 Å and 6 Co at 3.00 Å", "Zn": "4 Co at 2.60 Å, 4 Ni at 2.60 Å and 6 Sn at 3.00 Å", "Sn": "4 Co at 2.60 Å, 4 Ni at 2.60 Å and 6 Zn at 3.00 Å"}, "lowest_mixture_of_other_formulas": [{"formula": "Ni2Zn3Sn2", "space_group": "P6_3/mmc", "share_of_atoms": 0.583, "formation_energy_eV_per_atom": -0.192, "structure_is_by_analogy": true}, {"formula": "Co", "share_of_atoms": 0.25}, {"formula": "NiSn", "space_group": "P6_3/mmc", "share_of_atoms": 0.167, "formation_energy_eV_per_atom": -0.21}], "energy_above_that_mixture_meV_per_atom": 98}, "notes_on_the_results": {"notes": ["The formation energy is relative to ferromagnetic fcc Co (lower in r²SCAN than its usual form), ferromagnetic fcc Ni, hcp Zn and grey Sn."]}, "run_times": {"relaxation_and_ground_state": ["The learned potential PET-OMat, first guess at the structure, which DFT may not use (4 atoms): 7 s on 4 vCPUs (Intel Xeon).", "r²SCAN single point, 6 runs: from 5 s (4 atoms, 6×6×6 k-mesh, spin-polarised) to 27 s (8 atoms, 512 k-points, spin-polarised, light settings) on 4 vCPUs (Intel Xeon), summing to 79 s.", "r²SCAN single point, 4 runs (spin-polarised): from 11 s (16 atoms, 256 k-points, light settings) to 24 s (16 atoms, 392 k-points) on 16 vCPUs (AMD EPYC), summing to 63 s.", "r²SCAN relaxation (4 atoms, 9×9×9 k-mesh, spin-polarised, 4 steps): 12 s on 4 vCPUs (Intel Xeon).", "r²SCAN relaxation, 3 runs (spin-polarised): from 6 s (4 atoms, 16×16×16 k-mesh, 4 steps) to 29 s (8 atoms, 2,048 k-points, 5 steps) on 16 vCPUs (AMD EPYC), summing to 54 s.", "r²SCAN single point with band energies (4 atoms, 16×16×16 k-mesh, bands at 145 k-points, spin-polarised): 34 s on 4 vCPUs (Intel Xeon).", "r²SCAN single point with density of states (4 atoms, 14×14×14 k-mesh, spin-polarised): 26 s on 4 vCPUs (Intel Xeon).", "r²SCAN+SOC single point with density of states (4 atoms, 14×14×14 k-mesh): 51 s on 16 vCPUs (Intel Xeon).", "Together these used 55 vCPU-minutes."]}}